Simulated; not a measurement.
{"formula": "AlAs", "space_group": "F-43m", "property": "sound speeds, the Debye temperature, and rough estimates of the thermal conductivity", "method": {"name": "Christoffel's equation for sound, starting from the crystal as relaxed in r²SCAN", "program": "VASP 6.6.1", "run_in": "r²SCAN", "by_quantity": ["Debye temperature, longitudinal speed of sound, transverse speed of sound: r²SCAN, from the elastic constants"], "in_general": "The elastic constants, from strained cells in the ground state's own method, give the speeds and the Debye temperature. Cahill's model gives the conductivity of a glass, and Slack's formula a rough one for the crystal, with no scattering calculated and the anharmonicity guessed from Poisson's ratio. In our test on 51 measured crystals, with r²SCAN's elastic constants, Slack's was typically off by a factor of 2.6, either way. The ground state's own program gives the stresses. Our own scripts fit the elastic constants to them, and apply the published formulas."}, "values": {"longitudinal_sound_speed_of_a_polycrystal_in_km/s": 6.07, "shear_sound_speed_of_a_polycrystal_in_km/s": 3.5, "Debye_mean_of_the_sound_speeds_in_km/s": 3.85, "highest_sound_speed_in_any_direction_in_km/s": 6.45, "lowest_sound_speed_in_any_direction_in_km/s": 2.88, "acoustic_impedance_of_a_polycrystal_in_MRayl": 22.5, "Debye_temperature_from_the_elastic_constants_in_K": 404, "least_lattice_thermal_conductivity_at_300_K_by_Cahill's_model_in_W/(m_K)": 0.81, "lattice_thermal_conductivity_at_300_K_by_Slack's_formula_in_W/(m_K)": 28.2}, "structure": {"cell": {"a": 5.676}, "sites": [["Al", "4a", 0, 0, 0], ["As", "4c", 0.25, 0.25, 0.25]], "relaxed_in": "r²SCAN", "starting_structure": "a measured one from the Crystallography Open Database"}, "notes_on_the_results": {"notes": ["Sound, from the elastic constants by VASP's r²SCAN: in a polycrystal 6.07 km/s lengthwise and 3.50 in shear, from a bulk modulus of 75.9 GPa, a shear modulus of 45.3 GPa and a density of 3.70 g/cm³. Its acoustic impedance is 22.5 MRayl.", "The three waves' speeds in km/s are 5.62, 3.98 and 3.98 along a. Over all directions they range from 2.88 to 6.45.", "Debye temperature: 404 K, from a mean speed of 3.85 km/s, which is over the single crystal's directions and weights the slowest waves most.", "Cahill's model gives 0.81 W/(m K) at 300 K for the conductivity that its lattice would have as a glass, which is roughly the least that it could have.", "Slack's formula gives 28 W/(m K) at 300 K, for 2 atoms in the primitive cell and a Grüneisen parameter of 1.51, which is only guessed from Poisson's ratio, 0.25. No scattering of phonons was calculated."]}, "run_times": {"this_calculation": ["The learned potential PET-OMat, finite-difference Hessian to precondition DFT's relaxation, 2 runs (2 atoms): 9 to 10 s each on 4 vCPUs (AMD EPYC).", "VASP, r²SCAN relaxation in a fixed cell for the elastic constants, 2 runs (2 atoms, 7×7×7 k-mesh, 2 steps): 37 s each on 4 vCPUs (AMD EPYC).", "Together these used 6.2 vCPU-minutes."]}}